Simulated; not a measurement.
{"formula": "C2H9N4NaO3S", "space_group": "P-1", "property": "electronic permittivity and Born charges", "method": {"name": "HSE06 perturbation theory, with the ions held, on the structure from r²SCAN+rVV10", "program": "dft", "known_error": "In our tests of HSE06 on 19 crystals without moments, the electronic permittivity was typically 2% from the measured one, and at worst 35% too low, but no tested crystal was molecular or hydrogen-bonded."}, "notes": ["The indices and the reflectance, at normal incidence, hold well below the gap and above the vibrations, and the polarisability is by Clausius and Mossotti's relation. A single permittivity is a mean over directions, and the single index and the reflectance follow from the mean electronic permittivity. The principal indices are listed lowest first, and the birefringence is their spread.", "Tensors have x along a and y in the plane of a and b, and a Born tensor is that of the atom at its site's listed position, with a row for each direction of the field. An element's sites are numbered in the structure's order.", "The structure's stability wasn't tested in HSE06.", "The remaining notes are on the crystal's structure and ground state.", "The gap in r²SCAN+rVV10 is typically 20 to 30% too narrow, by our tests."], "values": {"electronic_permittivity": 2.49, "refractive_index": 1.58, "principal_refractive_indices": [1.475, 1.583, 1.67], "birefringence": 0.194, "reflectance_below_the_gap": 0.05, "electronic_polarisability_Å3_per_formula_unit": 15.3, "electronic_permittivity_tensor": [[2.2, -0.02, 0.1], [-0.02, 2.53, -0.08], [0.1, -0.08, 2.74]], "born_charges_e": [{"site": "Na", "mean": 1.17, "tensor": [[1.07, 0.01, -0.01], [0.01, 1.15, 0.02], [-0.04, 0.12, 1.28]]}, {"site": "C1", "mean": 0.25, "tensor": [[0.18, -0.05, 0], [-0.08, 0.53, 0.03], [-0.02, 0.15, 0.03]]}, {"site": "C2", "mean": 0.85, "tensor": [[0.15, -0.11, 0.2], [-0.09, 0.45, -0.52], [0.2, -0.7, 1.96]]}, {"site": "O1", "mean": -1.07, "tensor": [[-1.21, -0.09, -0.12], [-0.13, -0.9, 0.06], [-0.05, 0.07, -1.09]]}, {"site": "O2", "mean": -1.03, "tensor": [[-1.09, -0.09, 0.04], [-0.03, -0.8, 0], [-0.02, -0.14, -1.2]]}, {"site": "O3", "mean": -1.15, "tensor": [[-0.79, 0.06, 0.01], [0.04, -1.62, -0.37], [0, -0.21, -1.05]]}, {"site": "N1", "mean": -0.34, "tensor": [[-0.16, -0.06, 0], [-0.07, 0.03, -0.43], [-0.07, -0.33, -0.91]]}, {"site": "N2", "mean": -0.26, "tensor": [[-0.26, 0.05, -0.08], [0.08, -0.46, 0.47], [-0.03, 0.3, -0.06]]}, {"site": "N3", "mean": -0.37, "tensor": [[-0.04, 0.06, -0.1], [0.1, -0.53, 0.25], [-0.03, -0.23, -0.53]]}, {"site": "N4", "mean": -0.7, "tensor": [[-0.28, 0.11, -0.06], [0.01, -0.76, -0.17], [-0.12, 0.5, -1.05]]}, {"site": "H1", "mean": 0.5, "tensor": [[0.8, 0.25, 0.09], [0.28, 0.38, 0.05], [-0.02, -0.03, 0.31]]}, {"site": "H2", "mean": 0.56, "tensor": [[0.41, -0.02, -0.02], [-0.03, 0.31, 0.08], [-0.02, 0.14, 0.95]]}, {"site": "H3", "mean": 0.09, "tensor": [[0.09, 0.02, 0.05], [-0.05, 0.04, 0.06], [0.07, -0.03, 0.13]]}, {"site": "H4", "mean": 0.55, "tensor": [[0.45, -0.14, 0.16], [-0.13, 0.46, -0.28], [0.15, -0.2, 0.74]]}, {"site": "H5", "mean": 0.13, "tensor": [[0.15, 0.03, 0], [0.03, 0.16, 0], [0, 0.07, 0.07]]}, {"site": "H6", "mean": 0.51, "tensor": [[0.69, 0.17, 0.02], [0.13, 0.36, -0.04], [0.15, 0.04, 0.5]]}, {"site": "H7", "mean": 0.63, "tensor": [[0.29, 0, -0.02], [0.03, 0.93, 0.64], [0, 0.43, 0.66]]}, {"site": "H8", "mean": 0.54, "tensor": [[0.31, -0.13, 0.02], [-0.13, 1.0, -0.03], [0.02, -0.11, 0.32]]}, {"site": "H9", "mean": 0.06, "tensor": [[0, -0.01, -0.09], [0.09, 0.06, 0], [-0.07, -0.06, 0.13]]}, {"site": "S", "mean": -0.91, "tensor": [[-0.75, -0.06, -0.11], [-0.06, -0.79, 0.19], [-0.1, 0.23, -1.2]]}]}, "structure": {"cell": {"a": 6.281, "b": 6.847, "c": 9.462, "alpha": 104.78, "beta": 95.85, "gamma": 97.24}, "sites": [["Na", "2i", 0.2335, 0.3918, 0.0243], ["C", "2i", 0.2591, 0.6594, 0.5324], ["C", "2i", 0.3096, 0.0354, 0.6666], ["O", "2i", 0.1056, 0.2652, 0.2092], ["O", "2i", 0.1254, 0.7196, 0.114], ["O", "2i", 0.4021, 0.5498, 0.857], ["N", "2i", 0.218, 0.9423, 0.4253], ["N", "2i", 0.2388, 0.139, 0.4722], ["N", "2i", 0.2626, 0.8742, 0.5442], ["N", "2i", 0.2952, 0.203, 0.6191], ["H", "2i", -0.0311, 0.1713, 0.1764], ["H", "2i", 0.1314, 0.7794, 0.2198], ["H", "2i", 0.1419, 0.6101, 0.5987], ["H", "2i", 0.1698, 0.2273, 0.2945], ["H", "2i", 0.2143, 0.5755, 0.4167], ["H", "2i", 0.2494, 0.8015, 0.0922], ["H", "2i", 0.3617, 0.4444, 0.7622], ["H", "2i", 0.3825, 0.6801, 0.8378], ["H", "2i", 0.4198, 0.6354, 0.573], ["S", "2i", 0.371, 0.0199, 0.8425]], "relaxed_in": "r²SCAN+rVV10", "starting_structure": "a measured one from the Crystallography Open Database"}, "ground_state": {"method": "r²SCAN+rVV10", "program": "dft", "energy_above_hull_meV_per_atom": 165, "magnetic_order": "none"}, "notes_on_the_results": {"notes": ["The remaining notes are on the crystal's structure and ground state.", "Its volume ends 7% smaller than in the measured structure from which it began. The calculation leaves out thermal and zero-point expansion."]}, "run_times": {"this_property": ["HSE06 single point (40 atoms, 8 k-points): 19 s on 16 vCPUs (Intel Xeon).", "HSE06 DFPT permittivity and Born charges with their ground state (40 atoms, 8 k-points, further k-points of its own for the field's response): 2.2 min on 16 vCPUs (Intel Xeon).", "Together these used 40 vCPU-minutes."]}}